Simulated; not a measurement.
{"material": "amorphous SiO₂/largely crystalline HfO₂ with an oxide layer of 50% Ca and 50% Ce, at 10.9×10¹⁴ cations/cm²", "family": "thinner and thicker dipole layers between amorphous silica and largely crystalline hafnia", "design": {"dopant": "Ca", "codopant": "Ce", "share": 50, "cations": 12}, "added_cations_1e14_per_cm2": {"Ca": 5.44, "Ce": 5.44}, "method": "Learned potentials made this structure. NEP89 quenched the two films, and PET-MAD relaxed them, and then, with every mass set to 25 u, melted the middle of the stack at 5000 K, held it at 3200 K for 4.5 ps, cooled it to 1400 K in 9 ps and then to 100 K, and relaxed it. r²SCAN at 500 eV (PAW, Γ point, dipole correction) then relaxed it for up to 12 steps, towards 0.12 eV/Å. Atoms tagged 0 stayed where the potentials put them, and those tagged 2 moved as one body. The undoped stacks' and crystalline oxides' values were calculated beforehand in the DFT code, with the same PAW files. A threshold shift is the vacuum step of a blank, which is the same stack with a layer of HfO₂, less this stack's. The blank's layer has as many cations as this one. What HSE06 adds to the blank is taken from a blank with eight. No cell was tested for whether bonds still join the silica to the hafnia.", "check_against_measurements": "At this dose the method failed its check. With La, Al and Y, mean shifts from the blank were 0.37 V off, where predicting no shift gives 0.29, though the three came out in the measured order. From the stack with no layer, which wasn't the check's zero, they were 0.20 V off. The measured values were interpolated or scaled from other doses, and the other elements and quantities are unchecked at this one. No measured shift was compared for Ca. No measured shift was compared for Ce.", "limits": "There is no silicon channel, gate metal or fixed charge, and the layer was put at the interface by hand. The potentials have no explicit long-range electrostatics. PET-MAD's energies favour large dipoles more than r²SCAN's do, so it probably exaggerates differences between layers. The slab's free faces can set its gap. The melt's height is fixed by an assumed volume for each oxide, which the added thickness mostly repeats.", "note": "This is one small glass. Its step scatters from glass to glass by 0.6 to 1.2 V, depending on the layer, so only the mean of many is a prediction. A state's shares are as the DFT code divides it among the atoms, and another division would give other shares.", "zero_of_the_shifts": "The blank only adds HfO₂ to HfO₂, which should shift nothing, yet its vacuum step lies 0.41 ± 0.05 V from that of the stack with no layer, for an unknown cause. So the zero of these shifts is unsure by about that much, and those from the blank were mostly more negative than the measured ones.", "threshold_shift_of_all_cells_V": {"mean": -0.842, "standard_error": 0.06, "cells": 122, "mean_from_the_stack_with_no_layer": -0.416}, "r2SCAN": {"vacuum_step_hafnia_less_silica_eV": -1.223, "slab_gap_eV": 1.804, "highest_filled_state_shares": {"O": 0.91, "Si": 0.02, "Hf": 0.01, "Ca": 0.01, "Ce": 0.06}, "lowest_empty_state_shares": {"O": 0.04, "Si": 0.0, "Hf": 0.0, "Ca": 0.0, "Ce": 0.96}, "threshold_shift_V": -0.13, "largest_force_left_eV_per_angstrom": 0.138, "dopants": {"Ca": {"effective_coordination_number": 4.9, "oxygen_bond_angstrom": 2.36, "share_of_its_oxygens_on_Si": 0.73, "share_of_its_oxygens_on_Hf": 0.23}, "Ce": {"effective_coordination_number": 5.61, "oxygen_bond_angstrom": 2.265, "share_of_its_oxygens_on_Si": 0.58, "share_of_its_oxygens_on_Hf": 0.48}}, "Si_O_Si_bridges": 34, "oxygens_on_one_Si": 28, "O_O_bonds": 0}, "structure_from_the_learned_potentials": {"cell_angstrom": [10.5, 10.5, 30.0], "elements": "O O O O Si Si O Si Si Si Si O O Si O O O O Si O O O Si O O O Si Si O Si Si Si Si O O O O Si O O O Si O Si O O O O Si O O O O O O Si Si O Si O O O O O Si O O O O Si O O Hf O O O O O O O O O O O O O O Hf O Hf O Hf O O Hf O O O O O Hf Hf O Hf O O O O O Hf O Hf Hf Hf O Hf O Hf O Hf O O O O O O Hf Hf Hf O Hf O O O Hf Hf Hf O O O O Hf Hf O O Ca Ce Ca O Ce O O O Ca O O O O O Ce O O O Ce Ce O O Ca O O O Ca Ce Ca", "tags": "111001101011111101001001001001000101011101111011100000110100111010100101112111121122211222112212121121212222222112221212121211122212112121121112111111111111111111111111111111", "positions_angstrom": [[1.361, 4.934, 11.158], [5.475, 6.919, 13.519], [6.776, 9.077, 17.029], [1.158, 9.436, 7.081], [10.282, 9.322, 7.887], [9.659, 4.596, 17.768], [9.213, 9.925, 16.541], [3.871, 9.848, 6.395], [4.539, 7.784, 12.555], [7.702, 5.45, 6.346], [3.939, 0.184, 9.245], [4.54, 7.263, 10.968], [10.449, 9.24, 9.483], [6.123, 9.775, 11.19], [9.034, 9.874, 11.766], [5.138, 9.349, 12.456], [6.388, 6.367, 6.147], [0.199, 1.098, 10.552], [8.786, 3.986, 8.74], [4.925, 8.612, 6.225], [10.246, 4.375, 9.228], [4.45, 1.598, 8.716], [5.206, 7.167, 6.908], [10.05, 7.12, 12.823], [5.641, 7.363, 8.473], [8.546, 9.056, 5.307], [7.644, 10.031, 16.018], [4.771, 2.083, 7.203], [7.656, 3.997, 5.612], [1.332, 4.315, 9.688], [1.164, 9.407, 5.469], [3.706, 4.853, 7.803], [9.131, 0.048, 5.71], [4.956, 4.643, 8.929], [3.899, 6.18, 6.868], [7.604, 3.588, 9.799], [9.299, 10.493, 7.34], [6.117, 4.312, 10.092], [1.591, 9.831, 17.456], [9.522, 3.458, 16.594], [9.624, 7.906, 7.426], [10.376, 10.044, 10.901], [5.616, 3.711, 11.464], [2.23, 9.059, 16.141], [5.166, 9.938, 9.904], [0.422, 7.996, 5.061], [2.756, 0.363, 10.317], [6.893, 8.408, 10.705], [5.928, 7.245, 10.061], [3.931, 3.467, 6.972], [6.352, 2.299, 7.071], [4.395, 0.877, 6.16], [0.125, 0.099, 5.004], [2.744, 9.601, 5.21], [5.677, 6.02, 21.567], [1.755, 1.592, 10.74], [9.46, 7.758, 5.791], [6.06, 5.541, 16.262], [7.792, 2.586, 6.418], [8.871, 6.288, 5.571], [6.672, 5.86, 10.461], [3.817, 9.271, 16.027], [4.032, 3.486, 19.2], [8.246, 1.367, 5.428], [6.834, 6.078, 20.426], [8.867, 2.793, 7.629], [2.026, 1.898, 12.272], [2.251, 5.004, 8.502], [7.91, 5.144, 7.952], [9.901, 6.218, 14.158], [3.472, 9.816, 7.983], [1.89, 2.791, 9.677], [2.066, 2.383, 19.583], [3.246, 5.972, 21.103], [1.469, 9.531, 24.994], [8.58, 5.266, 14.233], [6.792, 3.277, 17.574], [1.567, 2.68, 17.597], [3.305, 5.602, 17.792], [6.712, 6.033, 24.996], [3.209, 9.561, 21.335], [0.608, 2.41, 21.202], [1.784, 7.781, 23.177], [9.527, 9.536, 24.944], [9.523, 6.04, 24.951], [5.992, 0.959, 19.105], [0.519, 9.513, 21.067], [5.564, 0.783, 24.565], [4.314, 4.29, 22.984], [8.156, 6.036, 23.474], [6.263, 7.361, 19.605], [4.559, 7.821, 20.896], [4.314, 0.783, 22.979], [7.04, 4.285, 23.181], [5.017, 4.455, 17.634], [7.038, 0.784, 23.18], [3.296, 2.494, 21.368], [4.27, 6.043, 24.942], [4.605, 1.07, 14.336], [9.795, 1.044, 14.358], [5.568, 4.285, 24.568], [4.67, 0.814, 20.816], [7.038, 7.785, 23.183], [4.684, 4.151, 20.973], [1.787, 0.783, 23.177], [9.566, 0.785, 22.99], [9.526, 2.534, 24.945], [6.713, 9.535, 24.996], [1.784, 4.287, 23.171], [2.902, 9.532, 23.46], [4.271, 9.536, 24.934], [9.856, 0.792, 20.868], [1.985, 9.6, 19.569], [0.321, 0.783, 24.572], [9.565, 4.287, 22.992], [5.564, 7.784, 24.569], [9.608, 7.464, 15.206], [0.322, 4.284, 24.572], [5.895, 2.519, 21.07], [0.319, 7.782, 24.575], [8.553, 0.942, 19.291], [1.468, 6.03, 24.995], [8.464, 9.541, 21.295], [1.469, 2.537, 24.988], [0.388, 6.127, 21.007], [1.473, 4.271, 19.875], [7.624, 4.301, 15.891], [2.904, 6.034, 23.463], [8.154, 9.535, 23.473], [4.271, 2.535, 24.933], [10.201, 4.188, 20.982], [6.712, 2.534, 24.992], [3.345, 7.942, 19.329], [1.646, 7.552, 16.322], [8.156, 2.534, 23.471], [9.876, 7.862, 20.841], [2.903, 2.536, 23.458], [6.409, 4.691, 19.644], [8.532, 2.613, 21.29], [9.566, 7.782, 22.99], [8.287, 6.123, 21.15], [2.072, 6.159, 19.377], [7.307, 2.555, 19.502], [4.313, 7.783, 22.981], [8.867, 8.097, 19.077], [2.89, 10.387, 13.196], [6.431, 1.346, 13.681], [0.607, 3.388, 13.041], [9.206, 3.943, 19.192], [0.296, 1.251, 16.195], [0.967, 9.445, 11.957], [5.692, 9.55, 20.899], [0.765, 0.792, 19.362], [6.646, 5.136, 12.839], [1.455, 2.648, 15.01], [0.849, 7.82, 19.199], [0.561, 5.449, 17.797], [1.395, 9.873, 14.945], [0.71, 5.281, 14.419], [10.131, 7.728, 17.252], [6.825, 3.37, 14.342], [6.765, 0.649, 11.644], [7.582, 9.536, 14.458], [2.047, 4.294, 16.183], [9.764, 9.377, 13.705], [3.358, 0.697, 19.279], [6.932, 0.975, 15.983], [5.461, 7.687, 15.678], [8.629, 5.732, 17.241], [3.047, 7.97, 13.058], [4.056, 3.358, 16.362], [4.716, 0.99, 16.694], [7.228, 9.55, 19.272], [1.507, 7.128, 11.726]]}, "structure_after_r2SCAN": {"cell_angstrom": [10.5, 10.5, 30.0], "elements": "O O O O Si Si O Si Si Si Si O O Si O O O O Si O O O Si O O O Si Si O Si Si Si Si O O O O Si O O O Si O Si O O O O Si O O O O O O Si Si O Si O O O O O Si O O O O Si O O Hf O O O O O O O O O O O O O O Hf O Hf O Hf O O Hf O O O O O Hf Hf O Hf O O O O O Hf O Hf Hf Hf O Hf O Hf O Hf O O O O O O Hf Hf Hf O Hf O O O Hf Hf Hf O O O O Hf Hf O O Ca Ce Ca O Ce O O O Ca O O O O O Ce O O O Ce Ce O O Ca O O O Ca Ce Ca", "tags": "111001101011111101001001001001000101011101111011100000110100111010100101112111121122211222112212121121212222222112221212121211122212112121121112111111111111111111111111111111", "positions_angstrom": [[1.336, 5.041, 11.123], [5.158, 6.983, 13.487], [6.281, 9.727, 16.977], [1.158, 9.436, 7.081], [10.282, 9.322, 7.887], [9.378, 4.955, 17.728], [8.84, 10.266, 16.565], [3.871, 9.848, 6.395], [4.215, 7.762, 12.46], [7.702, 5.45, 6.346], [3.915, 0.191, 9.244], [4.384, 7.217, 10.885], [10.45, 9.209, 9.489], [5.926, 9.774, 11.314], [8.845, 10.02, 11.572], [4.781, 9.339, 12.422], [6.388, 6.367, 6.147], [0.145, 1.147, 10.37], [8.786, 3.986, 8.74], [4.925, 8.612, 6.225], [10.242, 4.376, 9.231], [4.45, 1.598, 8.716], [5.206, 7.167, 6.908], [9.731, 7.236, 12.678], [5.641, 7.363, 8.473], [8.546, 9.056, 5.307], [7.323, 10.398, 15.887], [4.771, 2.083, 7.203], [7.656, 3.997, 5.612], [1.329, 4.352, 9.684], [1.164, 9.407, 5.469], [3.706, 4.853, 7.803], [9.131, 0.048, 5.71], [4.939, 4.617, 8.958], [3.899, 6.18, 6.868], [7.603, 3.616, 9.82], [9.299, 10.493, 7.34], [6.117, 4.335, 10.1], [1.473, 10.275, 17.378], [9.231, 3.808, 16.575], [9.624, 7.906, 7.426], [10.245, 10.145, 10.825], [5.663, 3.749, 11.525], [1.948, 9.354, 16.097], [5.134, 9.949, 9.919], [0.422, 7.996, 5.061], [2.707, 0.39, 10.288], [6.716, 8.388, 10.881], [5.818, 7.271, 10.074], [3.931, 3.467, 6.972], [6.352, 2.299, 7.071], [4.395, 0.877, 6.16], [0.125, 0.099, 5.004], [2.744, 9.601, 5.21], [5.381, 6.416, 21.526], [1.684, 1.602, 10.697], [9.46, 7.758, 5.791], [5.808, 5.96, 16.324], [7.792, 2.586, 6.418], [8.871, 6.288, 5.571], [6.613, 5.894, 10.444], [3.496, 9.503, 15.701], [3.737, 3.854, 19.161], [8.246, 1.367, 5.428], [6.52, 6.485, 20.37], [8.867, 2.793, 7.629], [1.877, 1.91, 12.238], [2.251, 5.004, 8.502], [7.91, 5.144, 7.952], [9.708, 6.455, 14.091], [3.472, 9.816, 7.983], [1.909, 2.844, 9.702], [1.765, 2.765, 19.544], [2.947, 6.368, 21.038], [1.17, 9.926, 24.947], [8.378, 5.538, 14.275], [6.482, 3.603, 17.521], [1.233, 3.059, 17.57], [2.992, 5.936, 17.752], [6.412, 6.427, 24.95], [2.907, 9.932, 21.287], [0.317, 2.783, 21.149], [1.484, 8.175, 23.13], [9.227, 9.93, 24.898], [9.224, 6.435, 24.905], [5.695, 1.377, 19.083], [0.222, 9.905, 21.034], [5.265, 1.178, 24.519], [4.014, 4.685, 22.937], [7.856, 6.431, 23.428], [5.943, 7.766, 19.551], [4.256, 8.219, 20.849], [4.014, 1.178, 22.932], [6.74, 4.68, 23.134], [4.716, 4.834, 17.615], [6.739, 1.179, 23.134], [3.003, 2.899, 21.33], [3.97, 6.438, 24.895], [4.239, 1.391, 14.192], [9.517, 1.214, 14.294], [5.268, 4.679, 24.522], [4.388, 1.228, 20.785], [6.738, 8.18, 23.137], [4.367, 4.556, 20.932], [1.488, 1.178, 23.13], [9.267, 1.179, 22.944], [9.226, 2.929, 24.899], [6.413, 9.93, 24.95], [1.485, 4.682, 23.125], [2.602, 9.927, 23.414], [3.971, 9.93, 24.887], [9.557, 1.176, 20.818], [1.696, 9.993, 19.535], [0.022, 1.177, 24.525], [9.266, 4.682, 22.945], [5.264, 8.179, 24.523], [9.508, 7.742, 15.096], [0.022, 4.678, 24.526], [5.605, 2.935, 21.054], [0.02, 8.176, 24.528], [8.252, 1.345, 19.247], [1.169, 6.424, 24.948], [8.161, 9.938, 21.238], [1.169, 2.931, 24.941], [0.081, 6.529, 20.934], [1.199, 4.662, 19.852], [7.308, 4.664, 15.902], [2.605, 6.429, 23.417], [7.854, 9.929, 23.426], [3.972, 2.93, 24.886], [9.921, 4.575, 20.946], [6.413, 2.929, 24.946], [3.035, 8.323, 19.277], [1.368, 7.877, 16.436], [7.857, 2.929, 23.425], [9.56, 8.26, 20.785], [2.604, 2.931, 23.412], [6.102, 5.096, 19.58], [8.246, 3.012, 21.25], [9.267, 8.176, 22.944], [7.97, 6.535, 21.1], [1.751, 6.561, 19.322], [7.005, 2.95, 19.487], [4.014, 8.178, 22.934], [8.528, 8.467, 19.022], [2.675, 10.387, 13.259], [5.901, 2.05, 13.367], [0.688, 3.634, 12.958], [8.913, 4.341, 19.161], [0.016, 1.535, 16.159], [0.757, 9.616, 11.978], [5.391, 9.949, 20.843], [0.451, 1.159, 19.288], [6.639, 5.536, 12.78], [1.187, 2.898, 15.013], [0.518, 8.24, 19.139], [0.274, 5.806, 17.765], [1.009, 10.073, 14.92], [0.524, 5.532, 14.35], [9.794, 8.072, 17.205], [6.373, 3.908, 14.332], [6.539, 0.636, 11.83], [7.311, 9.472, 14.547], [1.768, 4.632, 16.188], [9.444, 9.625, 13.625], [3.053, 1.095, 19.282], [6.729, 1.363, 15.572], [5.339, 8.092, 15.492], [8.365, 6.113, 17.194], [2.698, 7.902, 12.868], [3.776, 3.722, 16.326], [4.588, 1.327, 16.533], [6.92, 9.967, 19.205], [1.118, 7.304, 11.501]]}, "run_times": ["melt and quench of 2 cells with the learned potential PET-MAD, 64 runs (174 atoms): 2,897 to 6,172 s each on 4 vCPUs (AMD EPYC, Intel Xeon).", "r²SCAN relaxation, 128 runs (174 atoms): 492 to 6,508 s each on 16 vCPUs (AMD EPYC, Intel Xeon).", "HSE06 single point, 3 runs (174 atoms): 1,021 to 1,399 s each on 16 vCPUs (Intel Xeon)."]}